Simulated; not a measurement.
{"formula": "MnNiRh4Ga2", "space_group": "P4/mmm", "property": "magnetic moments under pressure", "method": {"name": "r²SCAN, from cells of slightly less and more volume with the shape and atoms relaxed, at 0 K", "program": "dft", "known_error": "In our tests of r²SCAN on three strongly magnetic metals, the net moment's fall with pressure was within 12% of the measured one in two of them, but three times too small in YFe₂, and in 29 crystals whose d ln m/d ln V was 1 or more, another meta-GGA found no magnetic order in half, and typically differed by a factor of two in the rest."}, "notes": ["The remaining notes are on the crystal's structure and ground state.", "r²SCAN can give a metal moments that are too large, or that the real one lacks, and can choose the wrong order."], "structure": {"cell": {"a": 4.226, "c": 5.973}, "sites": [["Mn", "1a", 0, 0, 0], ["Ni", "1d", 0.5, 0.5, 0.5], ["Rh", "4i", 0, 0.5, 0.2563], ["Ga", "1b", 0, 0, 0.5], ["Ga", "1c", 0.5, 0.5, 0]], "relaxed_in": "r²SCAN", "starting_structure": "a calculated one from the Open Quantum Materials Database"}, "values": {"log_moment_slope_with_log_volume": 0.32, "hydrostatic_bulk_modulus_GPa": 212}, "ground_state": {"method": "r²SCAN", "program": "dft", "energy_above_hull_meV_per_atom": 0, "magnetic_order": "ferromagnetic"}, "notes_on_the_results": {"notes": ["With 2% less and more volume (steps of 0.02 in ln V), and the shape and atoms relaxed, in the same magnetic order, the pressure changes by +4.44 and −4.03 GPa, which is a bulk modulus of 212 GPa. Each 1% of volume changes a by 0.33% and c by 0.34%.", "The integral of the spin density's size, which is 0.96 μB per atom, changes by −0.66% when squeezed and by +0.61% when stretched, so d ln m/d ln V is 0.32. The net moment changes by −0.023 and +0.018 μB per formula unit."]}, "run_times": {"this_property": ["r²SCAN relaxation in a fixed cell, 5 runs (8 atoms, 810 k-points, spin-polarised): from 6 s (1 step) to 25 s (3 steps) on 16 vCPUs, summing to 85 s."]}}